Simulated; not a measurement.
{"material": "amorphous SiO₂/largely crystalline HfO₂ with an oxide layer of 75% Eu and 25% U", "family": "dipole layers between amorphous silica and largely crystalline hafnia", "design": {"dopant": "Eu", "codopant": "U", "share": 25}, "added_cations_1e14_per_cm2": {"Eu": 5.44, "U": 1.81}, "method": "Learned potentials made this structure. NEP89 quenched the two films, and PET-MAD relaxed them, and then, with every mass set to 25 u, melted the middle of the stack at 5000 K, held it at 3200 K for 4.5 ps, cooled it to 1400 K in 9 ps and then to 100 K, and relaxed it. r²SCAN in VASP at 420 eV (PAW, Γ point, dipole correction) then relaxed it for up to 12 steps, towards 0.12 eV/Å. Atoms tagged 0 stayed where the potentials put them, and those tagged 2 moved as one body. A threshold shift is the vacuum step of a blank, which is the same stack with a layer of HfO₂, less this stack's. The learned potential is poor for open 4f shells, so it melted Y in place of Eu, and only the DFT relaxation tells the two apart. There Eu is trivalent, with its 4f electrons held in the core, so their levels are left out of the gap. Our DFT code has no PAW file of Eu, Gd or Yb with 4f in the core, so VASP calculated these cells. The undoped ones are our DFT code's.", "check_against_measurements": "This method missed its check: for six elements, differences between mean shifts were 0.32 V off, where 0.25 was allowed and predicting no change gives 0.44. That supports a large change's direction, and not its size. The other quantities are unchecked. No measured shift was compared for Eu. No measured shift was compared for U.", "limits": "There is no silicon channel, gate metal or fixed charge, and the layer was put at the interface by hand. The potentials have no explicit long-range electrostatics. PET-MAD's energies favour large dipoles more than r²SCAN's do, so it probably exaggerates differences between layers. The slab's free faces can set its gap. The melt's height is fixed by an assumed volume for each oxide, which the added thickness mostly repeats.", "note": "This is one small glass. Its step scatters from glass to glass by 0.6 to 1.2 V, depending on the layer, so only the mean of many is a prediction. A state's shares are of its weight inside VASP's PAW spheres, and another division would give other shares.", "zero_of_the_shifts": "The blank only adds HfO₂ to HfO₂, which should shift nothing, yet its vacuum step lies 0.26 ± 0.05 V from that of the stack with no layer, for an unknown cause. So the zero of these shifts is unsure by about that much, and those from the blank were mostly more negative than the measured ones.", "threshold_shift_of_all_cells_V": {"mean": -0.337, "standard_error": 0.071, "cells": 123, "mean_from_the_stack_with_no_layer": -0.099}, "r2SCAN": {"vacuum_step_hafnia_less_silica_eV": -1.345, "slab_gap_eV": 2.064, "highest_filled_state_shares": {"O": 0.81, "Si": 0.0, "Hf": 0.02, "Eu": 0.03, "U": 0.14}, "lowest_empty_state_shares": {"O": 0.01, "Si": 0.0, "Hf": 0.0, "Eu": 0.0, "U": 0.99}, "threshold_shift_V": -0.654, "largest_force_left_eV_per_angstrom": 0.494, "dopants": {"Eu": {"effective_coordination_number": 4.77, "oxygen_bond_angstrom": 2.296, "share_of_its_oxygens_on_Si": 0.4, "share_of_its_oxygens_on_Hf": 0.44}, "U": {"effective_coordination_number": 5.26, "oxygen_bond_angstrom": 2.049, "share_of_its_oxygens_on_Si": 0.1, "share_of_its_oxygens_on_Hf": 0.3}}, "Si_O_Si_bridges": 43, "oxygens_on_one_Si": 10, "O_O_bonds": 0}, "HSE06_on_that_structure": {"slab_gap_eV": 3.575}, "structure_from_the_learned_potentials": {"cell_angstrom": [10.5, 10.5, 29.0], "elements": "O O O O Si O O Si O O O Si O O Si O O Si O O O O O O O O O O Si O Si O Si O O Si O Si O O O O Si O Si O O Si O O Si Si Si O O Si O O O O O Si Si O Si Si O Si Si Si O O O O O O O O O O O Hf Hf O Hf Hf O O O O O O O O O O O O O Hf O Hf O Hf O O O Hf O O O O Hf O O O O O Hf O Hf O Hf Hf Hf Hf Hf Hf Hf Hf O O O Hf Hf O O Hf O O O Hf O Hf Eu O O Eu O O U O O U O Eu Eu O O Eu O O O O O O Eu", "tags": "10111101010011110011001101001001100010001001010101010111000000010100100111211111222121211122212122222212121112221111221211211111212212222222111211111111111111111111111", "positions_angstrom": [[0.841, 1.808, 9.696], [8.316, 8.392, 5.221], [4.458, 3.573, 11.421], [0.836, 10.438, 12.735], [1.079, 1.597, 12.818], [6.648, 5.935, 13.306], [6.318, 6.711, 5.043], [3.085, 2.866, 10.894], [1.421, 1.264, 5.297], [6.079, 0.987, 9.94], [6.534, 1.057, 5.722], [5.37, 5.598, 5.734], [3.998, 9.71, 9.99], [4.367, 5.089, 9.29], [8.012, 8.855, 11.347], [10.323, 2.364, 11.975], [9.181, 1.003, 5.363], [1.27, 0.757, 8.594], [7.34, 10.265, 11.863], [8.771, 1.157, 10.178], [0.269, 9.429, 5.498], [5.67, 9.144, 5.53], [6.919, 7.726, 11.59], [3.154, 7.487, 8.764], [2.613, 5.385, 7.338], [6.697, 4.765, 10.668], [7.86, 4.992, 7.899], [8.038, 2.604, 7.08], [5.12, 4.886, 10.717], [3.978, 0.631, 5.498], [2.709, 4.539, 5.954], [9.641, 6.02, 9.929], [2.696, 8.724, 9.759], [3.137, 3.019, 6.251], [5.168, 0.045, 7.795], [8.206, 8.943, 8.122], [1.511, 9.754, 9.236], [0.126, 0.5, 5.88], [1.202, 4.577, 5.361], [2.591, 0.856, 7.667], [1.142, 1.979, 14.344], [9.595, 8.329, 7.543], [6.825, 8.054, 5.804], [4.697, 6.234, 11.556], [2.78, 1.459, 6.166], [3.656, 1.817, 9.702], [8.992, 4.563, 5.559], [5.75, 7.046, 12.49], [10.44, 6.802, 5.569], [7.268, 2.264, 12.038], [10.389, 5.257, 6.042], [10.068, 9.647, 13.474], [3.793, 6.082, 8.178], [9.356, 8.71, 12.288], [9.345, 3.588, 9.727], [7.323, 1.112, 10.927], [3.939, 5.173, 5.066], [8.042, 10.459, 7.556], [7.034, 8.044, 7.433], [0.086, 0.824, 7.493], [4.993, 6.322, 7.135], [9.786, 8.22, 5.928], [7.77, 4.099, 6.549], [8.238, 8.932, 9.738], [9.235, 4.966, 8.768], [4.651, 0.552, 9.302], [6.305, 4.276, 5.891], [5.329, 0.082, 6.172], [9.948, 2.251, 10.376], [7.97, 1.132, 6.444], [10.423, 5.112, 7.676], [2.161, 7.991, 11.118], [9.874, 4.813, 18.083], [9.831, 3.492, 20.291], [5.64, 7.101, 23.903], [10.11, 7.17, 20.205], [4.535, 3.554, 20.32], [8.596, 6.242, 15.352], [1.695, 0.105, 20.033], [2.083, 4.969, 19.47], [8.403, 1.849, 22.141], [1.683, 8.846, 23.529], [4.269, 0.097, 22.43], [2.677, 4.041, 16.725], [9.516, 3.599, 22.43], [5.796, 5.549, 19.798], [5.681, 5.344, 21.947], [7.25, 1.771, 18.21], [7.542, 3.56, 14.374], [7.019, 3.775, 19.861], [8.082, 7.095, 23.955], [2.83, 0.097, 23.954], [3.154, 5.348, 22.142], [9.93, 5.518, 12.79], [0.389, 7.099, 23.901], [7.222, 4.495, 17.216], [5.64, 3.597, 23.905], [0.432, 8.845, 21.944], [2.83, 3.597, 23.957], [1.682, 5.347, 23.529], [8.081, 0.096, 23.954], [6.935, 8.846, 23.531], [4.462, 0.13, 20.309], [1.683, 1.845, 23.53], [3.185, 8.462, 15.628], [0.431, 5.348, 21.943], [4.44, 1.851, 18.335], [0.483, 8.942, 19.7], [4.491, 7.125, 20.37], [3.153, 1.848, 22.141], [8.405, 8.846, 22.14], [8.402, 5.348, 22.139], [1.377, 8.896, 16.578], [1.906, 2.234, 18.674], [2.054, 8.6, 18.469], [2.047, 0.294, 16.833], [8.081, 3.598, 23.957], [5.681, 1.839, 21.947], [3.14, 0.244, 18.592], [0.43, 1.838, 21.945], [3.36, 3.73, 18.588], [6.858, 7.18, 19.434], [6.933, 1.845, 23.531], [5.666, 8.75, 19.781], [5.486, 9.126, 16.157], [0.248, 5.315, 19.748], [0.389, 1.698, 19.829], [8.405, 3.493, 18.434], [4.268, 3.598, 22.434], [5.862, 1.819, 19.769], [2.83, 7.096, 23.955], [5.681, 8.845, 21.947], [9.64, 0.061, 20.2], [9.519, 0.098, 22.428], [6.933, 5.347, 23.532], [3.153, 8.847, 22.14], [0.39, 3.599, 23.899], [4.268, 7.099, 22.43], [5.641, 0.098, 23.903], [0.389, 0.097, 23.901], [9.773, 1.813, 18.066], [8.337, 0.034, 18.306], [1.235, 6.781, 16.325], [9.519, 7.098, 22.428], [3.586, 6.109, 16.348], [9.068, 0.144, 14.2], [2.474, 1.858, 12.035], [1.128, 2.553, 16.372], [6.978, 10.356, 19.806], [5.716, 0.09, 14.902], [6.786, 5.308, 15.4], [10.103, 9.335, 17.893], [2.016, 4.074, 10.656], [0.124, 6.105, 14.683], [1.853, 6.422, 13.495], [0.978, 5.898, 11.189], [8.012, 4.39, 12.263], [0.148, 4.308, 15.313], [4.866, 8.055, 13.359], [7.256, 1.286, 14.064], [4.656, 9.372, 18.03], [5.686, 7.115, 16.058], [4.966, 4.722, 15.285], [4.606, 5.335, 18.197], [0.39, 8.641, 14.525], [7.24, 9.531, 17.056], [2.748, 8.407, 13.316]]}, "structure_after_r2SCAN": {"cell_angstrom": [10.5, 10.5, 29.0], "elements": "O O O O Si O O Si O O O Si O O Si O O Si O O O O O O O O O O Si O Si O Si O O Si O Si O O O O Si O Si O O Si O O Si Si Si O O Si O O O O O Si Si O Si Si O Si Si Si O O O O O O O O O O O Hf Hf O Hf Hf O O O O O O O O O O O O O Hf O Hf O Hf O O O Hf O O O O Hf O O O O O Hf O Hf O Hf Hf Hf Hf Hf Hf Hf Hf O O O Hf Hf O O Hf O O O Hf O Hf Eu O O Eu O O U O O U O Eu Eu O O Eu O O O O O O Eu", "tags": "10111101010011110011001101001001100010001001010101010111000000010100100111211111222121211122212122222212121112221111221211211111212212222222111211111111111111111111111", "positions_angstrom": [[0.814, 1.77, 9.719], [8.316, 8.392, 5.221], [4.435, 3.58, 11.424], [0.729, 10.532, 12.552], [1.028, 1.667, 12.744], [6.703, 5.93, 13.313], [6.318, 6.711, 5.043], [3.08, 2.882, 10.85], [1.421, 1.264, 5.297], [6.072, 1.046, 9.947], [6.534, 1.057, 5.722], [5.37, 5.598, 5.734], [4.015, 9.737, 9.972], [4.366, 5.122, 9.314], [7.967, 8.844, 11.313], [10.297, 2.507, 11.939], [9.181, 1.003, 5.363], [1.27, 0.757, 8.594], [7.233, 10.208, 11.837], [8.732, 1.166, 10.266], [0.269, 9.429, 5.498], [5.67, 9.144, 5.53], [6.915, 7.674, 11.536], [3.151, 7.495, 8.734], [2.613, 5.385, 7.338], [6.697, 4.736, 10.676], [7.86, 4.992, 7.899], [8.038, 2.604, 7.08], [5.119, 4.886, 10.735], [3.978, 0.631, 5.498], [2.709, 4.539, 5.954], [9.606, 6.028, 9.917], [2.723, 8.756, 9.702], [3.137, 3.019, 6.251], [5.168, 0.045, 7.795], [8.206, 8.943, 8.122], [1.517, 9.747, 9.197], [0.126, 0.5, 5.88], [1.202, 4.577, 5.361], [2.591, 0.856, 7.667], [1.058, 1.957, 14.277], [9.595, 8.329, 7.543], [6.825, 8.054, 5.804], [4.704, 6.218, 11.611], [2.78, 1.459, 6.166], [3.655, 1.84, 9.668], [8.992, 4.563, 5.559], [5.795, 7.025, 12.505], [10.44, 6.802, 5.569], [7.216, 2.225, 12.153], [10.389, 5.257, 6.042], [10.008, 9.748, 13.355], [3.793, 6.082, 8.178], [9.314, 8.731, 12.247], [9.332, 3.57, 9.663], [7.272, 1.108, 10.999], [3.939, 5.173, 5.066], [8.042, 10.459, 7.556], [7.034, 8.044, 7.433], [0.086, 0.824, 7.493], [4.993, 6.322, 7.135], [9.786, 8.22, 5.928], [7.77, 4.099, 6.549], [8.238, 8.939, 9.725], [9.235, 4.966, 8.768], [4.667, 0.587, 9.284], [6.305, 4.276, 5.891], [5.329, 0.082, 6.172], [9.918, 2.256, 10.355], [7.97, 1.132, 6.444], [10.423, 5.112, 7.676], [2.204, 8.049, 11.068], [10.016, 4.487, 17.724], [9.744, 3.469, 19.988], [5.588, 7.068, 23.574], [10.06, 7.102, 19.85], [4.482, 3.521, 20.015], [8.605, 6.349, 15.309], [1.608, 0.087, 19.73], [2.057, 5.017, 19.192], [8.351, 1.817, 21.812], [1.631, 8.814, 23.2], [4.217, 0.065, 22.101], [2.606, 4.081, 16.496], [9.464, 3.567, 22.101], [5.842, 5.518, 19.434], [5.629, 5.311, 21.618], [7.177, 1.832, 17.874], [7.595, 3.623, 14.553], [6.977, 3.63, 19.746], [8.03, 7.063, 23.626], [2.778, 0.064, 23.625], [3.102, 5.315, 21.813], [9.946, 5.712, 12.652], [0.337, 7.066, 23.572], [7.163, 4.853, 17.487], [5.588, 3.564, 23.576], [0.38, 8.813, 21.615], [2.778, 3.564, 23.628], [1.63, 5.314, 23.2], [8.029, 0.064, 23.624], [6.883, 8.813, 23.202], [4.402, 0.108, 20.014], [1.631, 1.812, 23.2], [3.159, 8.52, 15.486], [0.379, 5.315, 21.614], [4.376, 1.853, 18.046], [0.395, 8.912, 19.44], [4.484, 7.063, 20.046], [3.101, 1.816, 21.812], [8.353, 8.814, 21.811], [8.35, 5.316, 21.81], [1.294, 8.976, 16.423], [1.839, 2.286, 18.49], [1.97, 8.568, 18.25], [1.961, 0.313, 16.662], [8.029, 3.566, 23.628], [5.629, 1.806, 21.618], [3.098, 0.268, 18.345], [0.378, 1.806, 21.616], [3.316, 3.732, 18.331], [6.826, 7.219, 19.134], [6.881, 1.813, 23.202], [5.576, 8.709, 19.497], [5.317, 9.147, 15.838], [0.225, 5.259, 19.413], [0.318, 1.64, 19.552], [8.337, 3.445, 18.289], [4.216, 3.566, 22.104], [5.8, 1.81, 19.477], [2.778, 7.064, 23.626], [5.629, 8.812, 21.618], [9.564, 0.015, 19.911], [9.467, 0.065, 22.099], [6.881, 5.314, 23.202], [3.101, 8.814, 21.811], [0.338, 3.566, 23.57], [4.216, 7.066, 22.101], [5.589, 0.066, 23.574], [0.337, 0.065, 23.572], [9.672, 1.725, 17.82], [8.256, 0.038, 17.94], [1.117, 6.848, 16.153], [9.467, 7.065, 22.099], [3.497, 6.108, 16.067], [8.996, 0.21, 14.101], [2.446, 1.889, 11.989], [0.856, 2.764, 16.261], [6.893, 10.332, 19.386], [5.292, 0.159, 14.627], [6.817, 5.39, 15.445], [10.024, 9.327, 17.609], [2.023, 4.079, 10.563], [0.077, 6.323, 14.479], [1.906, 6.582, 13.439], [1.046, 5.983, 11.052], [8.08, 4.364, 12.268], [0.176, 4.475, 14.928], [4.965, 8.067, 13.405], [7.096, 1.312, 14.253], [4.604, 9.38, 17.744], [5.672, 7.13, 15.924], [5.058, 4.686, 15.206], [4.538, 5.316, 17.944], [0.377, 8.777, 14.398], [7.155, 9.804, 16.499], [2.825, 8.63, 13.214]]}, "run_times": ["melt and quench of 2 cells with the learned potential PET-MAD, 64 runs (167 atoms): 3,577 to 6,317 s each on 4 vCPUs (AMD EPYC, Intel Xeon).", "r²SCAN relaxation in VASP, 128 runs (167 atoms): 1,064 to 16,756 s each on 16 vCPUs (AMD EPYC, Intel Xeon).", "HSE06 single point in VASP, 4 runs (167 atoms): 1,799 to 2,546 s each on 16 vCPUs (AMD EPYC)."]}